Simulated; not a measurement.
{"formula": "CdS", "space_group": "R3m", "property": "band gap under pressure", "method": {"name": "r²SCAN+rVV10, from cells of slightly less and more volume with the shape and atoms relaxed, at 0 K", "program": "dft", "known_error": "In our tests of r²SCAN on nine mostly stiff crystals without moments, the gap's dE/d ln V was on average 1.0 eV from the measured one and its dE/dP 7 meV per GPa, though a soft crystal's error per GPa can be many times that."}, "notes": ["The remaining notes are on the crystal's structure and ground state.", "The gap in r²SCAN+rVV10 is typically 20 to 30% too narrow, by our tests."], "values": {"gap_slope_with_pressure_meV_per_GPa": 36.1, "gap_slope_with_log_volume_eV": -2.28, "least_direct_gap_slope_with_log_volume_eV": -2.28, "hydrostatic_bulk_modulus_GPa": 63.1}, "measured": ["Measured on CdS (hexagonal, P63mc): bulk modulus 59 GPa (polycrystal, 293 K).", "Measured on CdS (wurtzite, P63mc): bulk modulus 62 GPa (298 K).", "Measured on CdS (P63mc): bulk modulus 62 GPa.", "Measured on CdS (P63mc): pressure slope of the gap 45 meV/GPa.", "Measured on CdS (P63mc): pressure slope of the gap 45 meV/GPa (direct)."], "structure": {"cell": {"a": 4.139, "c": 60.745}, "sites": [["Cd", "3a", 0, 0, 0], ["Cd", "3a", 0, 0, 0.1111], ["Cd", "3a", 0, 0, 0.2222], ["Cd", "3a", 0, 0, 0.3889], ["Cd", "3a", 0, 0, 0.6111], ["Cd", "3a", 0, 0, 0.8334], ["S", "3a", 0, 0, 0.0417], ["S", "3a", 0, 0, 0.1528], ["S", "3a", 0, 0, 0.2639], ["S", "3a", 0, 0, 0.4307], ["S", "3a", 0, 0, 0.6528], ["S", "3a", 0, 0, 0.8751]], "relaxed_in": "r²SCAN+rVV10", "starting_structure": "a calculated one from the Alexandria database"}, "ground_state": {"method": "r²SCAN+rVV10", "program": "dft", "energy_above_hull_meV_per_atom": 0, "band_gap_eV": 1.54, "magnetic_order": "none"}, "notes_on_the_results": {"notes": ["With 2% less and more volume (steps of 0.02 in ln V), and the shape and atoms relaxed, the pressure changes by +1.32 and −1.21 GPa, which is a bulk modulus of 63.1 GPa. Each 1% of volume changes a by 0.34% and c by 0.33%.", "The r²SCAN+rVV10 gap changes by +45 meV when squeezed and by −46 meV when stretched, so dE/d ln V is −2.28 eV and dE/dP is 36.1 meV per GPa.", "The gap stays direct, so the least direct gap has nearly the same slope."]}, "run_times": {"this_property": ["r²SCAN+rVV10 relaxation in a fixed cell, 5 runs (12 atoms, 169 k-points): from 7 s (1 step) to 16 s (4 steps) on 16 vCPUs (AMD EPYC), summing to 58 s.", "r²SCAN+rVV10 single point with band energies, 3 runs (12 atoms, 49 k-points): from 14 s (bands at 19 k-points) to 14 s (bands at 15 k-points) on 4 vCPUs (AMD EPYC), summing to 42 s.", "Together these used 18 vCPU-minutes."]}}